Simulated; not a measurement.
{"formula": "CaCo(SeO4)2", "space_group": "R-3", "property": "band gap", "method": {"name": "HSE06, without phonons or spin–orbit coupling", "program": "dft", "known_error": "In our tests on 44 magnetic insulators of 3d metals, HSE06 missed the measured gap, mostly an edge of absorption, by 0.7 eV on average, and was usually too wide."}, "notes": ["The least direct gap is taken within one spin.", "Excitations within a partly filled d shell can absorb light far below this gap.", "Coordinates of k are in the reciprocal axes of the conventional cell.", "The remaining notes are on the crystal's structure and ground state.", "r²SCAN+U can choose the wrong magnetic order, or give one to a crystal that really has none."], "caution": "The crystal's structure or ground state is in some doubt; see the notes after the results.", "structure": {"cell": {"a": 4.906, "c": 21.037}, "sites": [["Ca", "3a", 0, 0, 0], ["Co", "3b", 0, 0, 0.5], ["Se", "6c", 0, 0, 0.2476], ["O", "6c", 0, 0, 0.3258], ["O", "18f", 0.009, 0.3277, 0.7742]], "relaxed_in": "r²SCAN+U (U = 2.3 eV on Co)", "starting_structure": "a calculated one from the Alexandria database"}, "values": {"band_gap_eV": 4.19, "gap_type": "between opposite spins", "valence_top_at": "zone-boundary point k = (0, 0.5, 1)", "conduction_bottom_at": "Γ", "least_direct_gap_eV": 4.47, "least_direct_gap_at": "Γ", "sizes_of_the_largest_moments_within_atomic_spheres_μB": {"Co": 2.66}}, "ground_state": {"method": "r²SCAN+U", "program": "dft", "energy_above_hull_meV_per_atom": 94, "band_gap_eV": 3.28, "magnetic_order": "ferromagnetic", "kind_of_order_is_decided_in_this_method": false}, "notes_on_the_results": {"notes": ["The valence top is in the minority spin, and the conduction bottom in the other.", "The remaining notes are on the crystal's structure and ground state.", "The magnetic order is undecided, since the lowest states are too close to rank with confidence."]}, "run_times": {"this_property": ["HSE06 single point (12 atoms, 32 k-points, spin-polarised): 20 s on 16 vCPUs (AMD EPYC)."]}}